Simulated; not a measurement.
{"formula": "Al5P3Se3", "space_group": "Pmm2", "property": "electric field gradients and quadrupole couplings", "method": {"name": "r²SCAN", "program": "dft", "known_error": "In our tests on 74 crystals, 83 quadrupole couplings of various elements lay typically 10% from the measured ones, and within 25% four times in five, though small ones can be far off."}, "notes": ["The gradients are for atoms at rest. Vzz is the tensor's principal value of largest size. A coupling is the size of eQVzz/h, for the isotope's tabulated quadrupole moment Q (Stone, IAEA, INDC(NDS)-0833, 2021). A site's number counts its element's sites in the structure's order.", "The remaining notes are on the crystal's structure and ground state.", "The gap in r²SCAN is typically 20 to 30% too narrow, by our tests."], "caution": "Some of these results are doubtful; see the notes after them.", "structure": {"cell": {"a": 3.866, "b": 11.598, "c": 5.53}, "sites": [["Al", "1a", 0, 0, 0], ["Al", "2g", 0, 0.3379, 0.0051], ["Al", "2h", 0.5, 0.1642, 0.4965], ["P", "1c", 0.5, 0, 0.7499], ["P", "2g", 0, 0.1679, 0.2482], ["Se", "1b", 0, 0.5, 0.2512], ["Se", "2h", 0.5, 0.3387, 0.7344]], "relaxed_in": "r²SCAN", "starting_structure": "a calculated one, made by putting other elements into a structure from the Materials Project or the Crystallography Open Database and relaxing it with the learned potential PET-OMat"}, "values": {"sites": {"Al1": {"Vzz_1e21_V_per_m2": 0.077, "asymmetry": 0.38, "Vzz_axis": "along a", "isotope": "27Al", "quadrupole_coupling_size_MHz": 0.273, "highest_NQR_line_MHz": 0.08}, "Al2": {"Vzz_1e21_V_per_m2": -1.86, "asymmetry": 0.41, "Vzz_axis": "at 21° to its shortest bond (to Se)", "isotope": "27Al", "quadrupole_coupling_size_MHz": 6.59, "highest_NQR_line_MHz": 1.92}, "Al3": {"Vzz_1e21_V_per_m2": 1.1, "asymmetry": 0.17, "Vzz_axis": "towards a neighbouring Se", "isotope": "27Al", "quadrupole_coupling_size_MHz": 3.89, "highest_NQR_line_MHz": 1.16}, "P1": {"Vzz_1e21_V_per_m2": 0.35, "asymmetry": 0.93}, "P2": {"Vzz_1e21_V_per_m2": 0.174, "asymmetry": 0.42}, "Se1": {"Vzz_1e21_V_per_m2": -23.0, "asymmetry": 0.61}, "Se2": {"Vzz_1e21_V_per_m2": -15.3, "asymmetry": 0.02}}}, "ground_state": {"method": "r²SCAN", "program": "dft", "energy_above_hull_meV_per_atom": 5, "magnetic_order": "none"}, "notes_on_the_results": {"notes": ["By Löwdin's projections, Al1's p orbital along the axis of Vzz holds 0.57 electrons, and the two across it 0.58 each on average; Al2's p orbital along the axis of Vzz holds 0.58 electrons, and the two across it 0.54 each on average; Al3's p orbital along the axis of Vzz holds 0.53 electrons, and the two across it 0.58 each on average. These counts move charge from anions to cations, so they compare only between sites with like neighbours, and to about 0.03 electron. In our tests an imbalance of under 0.2 electron followed the gradient poorly.", "Where the asymmetry is near 1, Vzz's sign and axis say little."]}, "run_times": {"this_property": ["r²SCAN single point with electric field gradients (11 atoms, 160 k-points): 15 s on 4 vCPUs (AMD EPYC).", "r²SCAN single point (11 atoms, 160 k-points): 18 s on 4 vCPUs (AMD EPYC).", "Together these used 2.2 vCPU-minutes."]}}